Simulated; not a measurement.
{"formula": "BiCu5S4", "space_group": "Pmmn", "property": "Bader charges", "method": {"name": "r²SCAN, with Bader's analysis of the density", "program": "our DFT code", "known_error": "In our tests on over 100 crystals, our DFT code's and VASP's mean charges of an element differed by 0.01 e in the median, and by about 0.3 e at most, in perchlorates, where our DFT code's match a calculation with all the electrons."}, "notes": ["Sites are numbered by element in the order of the structure's list, and are given only where an element's atoms differ by 0.05 e or more.", "A Bader charge is not an oxidation state: in a salt it's usually smaller, and in an alloy it also counts how the atoms share the space.", "Our own script averages the atoms' charges, and gives any maximum of the density on a bond between two like atoms of a non-metal or metalloid to those atoms.", "The values leave out spin–orbit coupling.", "The remaining notes are on the crystal's structure and ground state.", "r²SCAN puts Cu's and Ag's filled d levels too high, so such a compound's gap is typically 0.6 to 1.1 eV too narrow, and can close."], "values": {"mean_charges_e": {"Bi": 1.06, "Cu": 0.48, "S": -0.86}, "charges_of_unlike_sites_e": {"Cu1": 0.56, "Cu2": 0.46, "S1": -0.9, "S2": -0.83}, "mean_basin_volumes_Å3": {"Bi": 23.7, "Cu": 14.4, "S": 22.4}}, "structure": {"origin_choice": 2, "cell": {"a": 7.63, "b": 9.546, "c": 5.088}, "sites": [["Bi", "2a", 0.25, 0.25, 0.1654], ["Cu", "2b", 0.25, 0.75, 0.7302], ["Cu", "8g", 0.0275, 0.0737, 0.7956], ["S", "4e", 0.25, 0.5482, 0.9893], ["S", "4f", 0.5028, 0.25, 0.5201]], "relaxed_in": "r²SCAN", "starting_structure": "a calculated one from the Alexandria database"}, "ground_state": {"method": "r²SCAN", "program": "our DFT code", "energy_above_hull_meV_per_atom": 98, "magnetic_order": "none"}, "notes_on_the_results": {"notes": ["The remaining notes are on the crystal's structure and ground state.", "Spin–orbit coupling takes the ground state's density of states at the Fermi level from 0.00 to 0.04 per eV per atom."]}, "run_times": {"this_property": ["Our DFT code, r²SCAN single point with Bader charges (20 atoms, 108 k-points): 41 s on 4 vCPUs (AMD EPYC)."]}}